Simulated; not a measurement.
{"formula": "La4PdSi3", "space_group": "Pmm2", "property": "electric field gradients and quadrupole couplings", "method": {"name": "r²SCAN", "program": "our DFT code", "known_error": "In our tests on 74 crystals, none a known magnet or with a U, 83 quadrupole couplings lay typically 10% from the measured ones, but small ones can be far off, and in four salts with nearly degenerate d orbitals Fe's Mössbauer splittings were mostly 1.6 to 3 times too large."}, "notes": ["The gradients are for atoms at rest. Vzz is the tensor's principal value of largest size. A coupling is the size of eQVzz/h, for the isotope's tabulated quadrupole moment Q (Stone, IAEA, INDC(NDS)-0833, 2021). A site's number counts its element's sites in the structure's order.", "The gradient at Pd is what is left of large parts that cancel. In our repeats of gradients over 0.3 × 10²¹ V/m² that passed our other checks, our DFT code's and VASP's sizes differed by over a quarter at 3 of 36 sites of Pd and 12 of 55 of Pt.", "The gradients are those of the magnetic state, whose order, uneven filling of the orbitals or slight distortion can give a site a gradient or an asymmetry that the structure's symmetry forbids. Where it makes a site's atoms differ, the largest is given. An NQR line leaves out the hyperfine field of that order, which would split it."], "caution": "Some of these results are doubtful; see the notes after them.", "values": {"sites": {"La1": {"Vzz_1e21_V_per_m2": 3.35, "asymmetry": 0.43, "Vzz_axis": "along a", "isotope": "139La", "quadrupole_coupling_size_MHz": 16.7, "highest_NQR_line_MHz": 3.51}, "La2": {"Vzz_1e21_V_per_m2": 11.2, "asymmetry": 0.0, "Vzz_axis": "along c (towards a neighbouring Si)", "isotope": "139La", "quadrupole_coupling_size_MHz": 55.5, "highest_NQR_line_MHz": 11.9}, "La3": {"Vzz_1e21_V_per_m2": 1.35, "asymmetry": 0.62, "Vzz_axis": "along b", "isotope": "139La", "quadrupole_coupling_size_MHz": 6.75, "highest_NQR_line_MHz": 1.39}, "La4": {"Vzz_1e21_V_per_m2": -6.79, "asymmetry": 0.79, "Vzz_axis": "along b", "isotope": "139La", "quadrupole_coupling_size_MHz": 33.8, "highest_NQR_line_MHz": 6.76}, "Pd": {"Vzz_1e21_V_per_m2": 14.3, "asymmetry": 0.1, "isotope": "105Pd", "quadrupole_coupling_size_MHz": 228, "highest_NQR_line_MHz": 68.1}, "Si1": {"Vzz_1e21_V_per_m2": -3.48, "asymmetry": 0.88}, "Si2": {"Vzz_1e21_V_per_m2": -1.7, "asymmetry": 0.74}, "Si3": {"Vzz_1e21_V_per_m2": -3.27, "asymmetry": 0.86}}}, "structure": {"cell": {"a": 4.117, "b": 4.446, "c": 11.428}, "sites": [["La", "1a", 0, 0, 0], ["La", "1b", 0, 0.5, 0.497], ["La", "1c", 0.5, 0, 0.284], ["La", "1d", 0.5, 0.5, 0.7764], ["Pd", "1a", 0, 0, 0.708], ["Si", "1b", 0, 0.5, 0.205], ["Si", "1c", 0.5, 0, 0.5726], ["Si", "1d", 0.5, 0.5, 0.0771]], "relaxed_in": "r²SCAN", "starting_structure": "a calculated one from the Alexandria database"}, "ground_state": {"method": "r²SCAN", "program": "our DFT code", "energy_above_hull_meV_per_atom": 53, "magnetic_order": "ferrimagnetic", "kind_of_order_is_decided_in_this_method": false}, "notes_on_the_results": {"notes": ["At Pd, Si1, Si2 and Si3, a coarser mesh of k-points may change the gradient by up to a quarter, or by 0.04 × 10²¹ V/m² where it is small.", "Where the asymmetry is near 1, Vzz's sign and axis say little.", "The remaining notes are on the crystal's structure and ground state.", "The magnetic order is undecided, since the lowest states are too close to rank with confidence. DFT often gives a metal weak moments that the real one lacks, so this one's may not be real."]}, "run_times": {"this_property": ["Our DFT code, r²SCAN single point with electric field gradients, 2 runs (8 atoms, spin-polarised): 78 s (880 k-points) and 2.5 min (1,820 k-points) on 16 vCPUs (AMD EPYC)."]}}